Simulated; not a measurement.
{"formula": "Ti4Rh7Si6", "space_group": "Im-3m", "property": "orbital make-up of the electronic states", "method": {"name": "r²SCAN, with Löwdin's projections of the states", "program": "our DFT code", "known_error": "In our tests on 61 crystals, our DFT code and VASP agreed within 0.05 eV on a centre and 1 point on a share nine times in ten, but another choice of orbitals often changes a share by 10 to 60% of itself, and typically moves a centre by 0.1 eV, or by 0.3 for an early metal's d and 0.7 for a metal's p."}, "notes": ["Our DFT code projects the states on free atoms' orbitals, made orthogonal by Löwdin's method, and our own script averages over energy, so counts and shares are approximate.", "A shell's centre is the mean energy of the middle 80% of its filled states, over all its element's atoms, and its marks are the means around their 10% and 90% points. Its count includes its share of the bonds, so a formally empty shell has one too.", "Energies are from the Fermi level, and states are counted down to −12 eV, or −17 for Ti 3d and Si 3p. A shell may have gaps between its marks, so its centre is a mean and needn't be a level. Weight in a distant band can pull a mark far out, and the centre too.", "Densities of states are of both spins, and are converged to about 5%, except beside narrow peaks and in dips. Those at the Fermi level are averaged over about 0.1 eV, so beside a steep edge they take in its tail.", "The rest of the states lies in shells that aren't named, such as most elements' outer s, or in no orbital, as between the atoms. Most metals' empty p shells aren't projected on, so their neighbours' counts and shares take in part of that weight."], "values": {"filled_shells": {"Ti 3d": {"electrons_per_atom": 2.8, "centre_eV": -2.65, "lower_mark_eV": -5.9, "upper_mark_eV": -0.6}, "Rh 4d": {"electrons_per_atom": 8.3, "centre_eV": -3.76, "lower_mark_eV": -6.2, "upper_mark_eV": -1.6}, "Si 3p": {"electrons_per_atom": 2.9, "centre_eV": -4.33, "lower_mark_eV": -7.1, "upper_mark_eV": -1.5}}, "states_at_the_fermi_level_per_eV_per_atom": 0.34, "mean_states_per_eV_per_atom_in_ranges_from_the_fermi_level": {"−1.5 to 0 eV": 0.42, "−0.3 to 0 eV": 0.19, "0 to 0.3 eV": 0.92, "0 to 1.5 eV": 0.97}, "shares_at_the_fermi_level_percent": {"Ti 3d": 56, "Rh 4d": 32, "Si 3p": 8, "the rest": 4}, "states_at_the_fermi_level_per_eV_per_atom_of_its_element": {"Ti 3d": 0.8, "Rh 4d": 0.26, "Si 3p": 0.081}}, "structure": {"cell": {"a": 7.834}, "sites": [["Ti", "8c", 0.25, 0.25, 0.25], ["Rh", "2a", 0, 0, 0], ["Rh", "12d", 0.25, 0, 0.5], ["Si", "12e", 0.3159, 0, 0]], "relaxed_in": "r²SCAN", "starting_structure": "a calculated one from the Alexandria database"}, "ground_state": {"method": "r²SCAN", "program": "our DFT code", "energy_above_hull_meV_per_atom": 47, "magnetic_order": "none"}, "notes_on_the_results": {"notes": ["Within 1.5 eV of the Fermi level the density of states, per eV and atom and averaged over about 0.1 eV, is highest (2.29) at +0.45 eV. It stays above half of that from +0.18 to +0.58 eV. Within 1.5 eV of the Fermi level it is lowest (0.021) at −0.40 eV."]}, "run_times": {"this_property": ["Our DFT code, r²SCAN single point with density of states (17 atoms, 7×7×7 k-mesh, 12×12×12 k-mesh for the density of states): 11 s on 16 vCPUs (AMD EPYC)."]}}